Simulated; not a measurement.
{"formula": "La2AgCuO2Te2", "space_group": "P-4m2", "property": "refractive index and optical absorption", "method": {"name": "r²SCAN by independent particles, moved to HSE06's gap, without excitons, local fields, phonons or spin–orbit coupling", "program": "dft", "known_error": "In our tests on 54 crystals with direct gaps over 1.2 eV, it missed the refractive index measured below the gap by 3% on average, while Abbe numbers were about a quarter too high, and absorption near the edge was often only half the measured."}, "notes": ["If p, d or f levels of Te form a band edge, spin–orbit coupling mixes them, which can brighten a weak or forbidden transition, though not one that parity forbids, and can shrink the spread between polarisations. r²SCAN misplaces the f levels of La, so the transitions from or to them are unreliable.", "The onsets share the error of HSE06's gap. In our tests on 80 compounds of Cu or Ag, HSE06 missed the measured gap by 0.35 eV on average, and was usually too narrow.", "The remaining notes are on the crystal's structure and ground state.", "r²SCAN puts Cu's and Ag's filled d levels too high, so such a compound's gap is typically 0.6 to 1.1 eV too narrow, and can close.", "With spin–orbit coupling a gap in r²SCAN is usually too narrow, so it needn't be nearer the real one than the gap without."], "caution": "Some of these results are doubtful; see the notes after them.", "values": {"refractive_index_at_long_wavelengths": 2.7, "electronic_permittivity": 7.26, "refractive_index_at_589_nm": 2.93, "refractive_index_at_589_nm_by_polarisation": {"across c": 2.93, "along c": 2.92}, "birefringence_at_long_wavelengths": 0.004, "birefringence_at_589_nm": 0.01, "abbe_number": null, "onset_of_direct_absorption_at_1_per_μm_eV": 2.7, "onset_above_band_gap_eV": 0.26, "onset_of_direct_absorption_at_10_per_μm_eV": 3.15, "direct_absorption_at_589_nm_per_μm": 0, "efficiency_of_an_ideal_solar_cell_0.5_μm_thick_by_direct_absorption_percent": 8.1}, "structure": {"cell": {"a": 4.21, "c": 9.703}, "sites": [["Ag", "1a", 0, 0, 0], ["La", "2g", 0, 0.5, 0.3793], ["Cu", "1b", 0.5, 0.5, 0], ["O", "1c", 0.5, 0.5, 0.5], ["O", "1d", 0, 0, 0.5], ["Te", "2g", 0, 0.5, 0.8127]], "relaxed_in": "r²SCAN", "starting_structure": "a calculated one from the Open Quantum Materials Database"}, "ground_state": {"method": "r²SCAN", "program": "dft", "energy_above_hull_meV_per_atom": 29, "magnetic_order": "none"}, "notes_on_the_results": {"notes": ["Every transition is moved up by 0.66 eV, which makes the least direct gap 2.60 eV, as in HSE06. The band gap in HSE06 is 2.44 eV, and without phonons nothing is absorbed between the two.", "The transition across r²SCAN's least direct gap, at Γ, is weak: its Kane energy 2|p|²/m is 0.14 eV, as a mean over polarisations (0.21 across c and 0.00 along c). That is summed over the 2 transitions within about 0.03 eV of the lowest. The first transition at that point whose mean Kane energy is 1 eV or more lies 0.27 eV higher.", "Some polarisation reaches 1 per μm at 2.68 eV, and at 3.19 eV all of them do, a spread of 0.50 eV. By axis, it is first reached at 2.68 eV across c and 3.19 eV along c.", "Up to 10 eV, the mean ε₂, smoothed, has peaks of 13 at 4.2 eV and 11 at 5.5 eV.", "The mean index rises by 0.2446 from 656 to 486 nm, for an Abbe number of 7.9, which doesn't count, since the crystal absorbs at or near those wavelengths.", "Sunlight (AM1.5G) offers 7.0 mA/cm² above the band gap of 2.44 eV, of which a film 500 nm thick on a mirror, with no reflection at its front, absorbs 4.1 by direct transitions. With only the radiative loss of a perfect absorber with that gap, a film's efficiency would be 8.1%.", "Spin–orbit coupling, which is left out, narrows the least direct gap by 0.24 eV, and may move the onsets by as much."]}, "run_times": {"this_property": ["HSE06 single point with band energies (8 atoms, 64 k-points, bands at 2 k-points): 33 s on 16 vCPUs (AMD EPYC).", "r²SCAN single point with independent-particle optics, 2 runs (8 atoms, 100 k-points): 19 s (1 k-point for the optics, 38 empty bands) and 2.5 min (58 empty bands) on 4 vCPUs (AMD EPYC).", "Together these used 20 vCPU-minutes."]}}